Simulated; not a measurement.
{"formula": "Ba2Mn3Sb2O2", "space_group": "I4/mmm", "property": "phonon spectrum", "method": {"name": "harmonic phonons by finite displacements in r²SCAN", "program": "Our DFT code for the forces and phonopy 4.13 for the interpolation, with our own scripts for the force constants and sums", "known_error": "In our tests of r²SCAN, 11 of 136 crystals with a measured structure had an imaginary mode, and in 7 crystals whose lowest mode was at 20i to 73i cm⁻¹, VASP's lay within 9 cm⁻¹ of it."}, "notes": ["The force constants are from frozen waves at 12 distinct wavevectors, on a superlattice that is at least 12 Å across.", "Its magnetic state has less symmetry than its space group, as has any distortion that comes with it, which can split modes, and where it makes two kinds of one named point, the softer is listed.", "The electrons are smeared by 0.15 eV, which weakens any anomaly that comes from the Fermi surface.", "The zone's boundary is listed only where a wave doubles the cell.", "The k-points can move a metal's low modes far: in our tests a denser mesh raised one by half in one metal, and made a large imaginary one real in another.", "A negative frequency is an imaginary one.", "Wavevectors q are in the reciprocal axes of the conventional cell.", "The values leave out spin–orbit coupling.", "The remaining notes are on the crystal's structure and ground state.", "r²SCAN can give a metal moments that are too large, or that the real one lacks, and can choose the wrong order.", "r²SCAN's large moments on Mn made several metals' volumes over 5% too large in our tests."], "caution": "Some of these results are doubtful; see the notes after them.", "structure": {"cell": {"a": 4.337, "c": 20.983}, "sites": [["Ba", "4e", 0, 0, 0.4176], ["Mn", "2a", 0, 0, 0], ["Mn", "4d", 0, 0.5, 0.25], ["Sb", "4e", 0, 0, 0.1706], ["O", "4c", 0, 0.5, 0]], "relaxed_in": "r²SCAN", "starting_structure": "a calculated one from the Materials Project"}, "values": {"has_imaginary_modes": true, "most_imaginary_frequency_cm-1": -179, "most_imaginary_at": "q = (1/2, 1/2, 1/2)", "highest_frequency_cm-1": 413, "optical_frequencies_at_gamma_cm-1": [62, 67, 67, 75, 75, 99, 99, 118, 126, 149, 151, 152, 163, 184, 188, 191, 194, 202, 212, 218, 220, 312, 349, 351], "frequencies_at_zone_boundary_cm-1": {"q = (1/2, 1/2, 0)": [-179, 72, 76, 80, 85, 86, 87, 96, 100, 108, 122, 128, 133, 134, 153, 153, 189, 189, 207, 208, 211, 224, 225, 228, 229, 394, 413], "q = (0, 0, 1)": [40, 40, 40, 40, 46, 52, 90, 91, 92, 93, 114, 138, 141, 152, 152, 164, 184, 188, 191, 194, 202, 212, 218, 225, 330, 349, 351], "q = (1/2, 0, 1/2)": [50, 63, 74, 75, 78, 83, 85, 90, 108, 114, 122, 129, 134, 151, 173, 173, 189, 189, 203, 204, 204, 241, 254, 289, 291, 320, 357]}, "dispersion_cm-1": {"(ζ, 0, 0)": {"ζ = 0": [0, 0, 0, 62, 67, 67, 75, 75, 99, 99, 118, 126, 149, 151, 152, 163, 184, 188, 191, 194, 202, 212, 218, 220, 312, 349, 351], "ζ = 1/2": [49, 70, 70, 74, 74, 83, 87, 90, 106, 116, 123, 130, 132, 153, 175, 175, 185, 186, 201, 205, 206, 242, 255, 293, 294, 319, 355], "ζ = 1": [40, 40, 40, 40, 46, 52, 90, 91, 92, 93, 114, 138, 141, 152, 152, 164, 184, 188, 191, 194, 202, 212, 218, 225, 330, 349, 351]}, "(ζ, ζ, 0)": {"ζ = 0": [0, 0, 0, 62, 67, 67, 75, 75, 99, 99, 118, 126, 149, 151, 152, 163, 184, 188, 191, 194, 202, 212, 218, 220, 312, 349, 351], "ζ = 1/4": [47, 48, 63, 77, 84, 87, 87, 100, 102, 114, 117, 125, 132, 161, 163, 176, 185, 189, 190, 193, 198, 211, 215, 274, 288, 336, 374], "ζ = 1/2": [-179, 72, 76, 80, 85, 86, 87, 96, 100, 108, 122, 128, 133, 134, 153, 153, 189, 189, 207, 208, 211, 224, 225, 228, 229, 394, 413]}, "(0, 0, ζ)": {"ζ = 0": [0, 0, 0, 62, 67, 67, 75, 75, 99, 99, 118, 126, 149, 151, 152, 163, 184, 188, 191, 194, 202, 212, 218, 220, 312, 349, 351], "ζ = 1/2": [21, 21, 27, 56, 56, 61, 83, 83, 97, 97, 116, 131, 146, 151, 152, 163, 184, 188, 191, 194, 202, 212, 218, 223, 321, 349, 351], "ζ = 1": [40, 40, 40, 40, 46, 52, 90, 91, 92, 93, 114, 138, 141, 152, 152, 164, 184, 188, 191, 194, 202, 212, 218, 225, 330, 349, 351]}}, "density_of_states": {"bin_width_cm-1": 25, "percent_of_modes": [0, 4, 10, 16, 11, 7, 9, 14, 11, 4, 3, 2, 2, 1, 3, 2, 0], "percent_imaginary": 0.6}, "mean_frequency_cm-1": null, "zero_point_energy_meV_per_atom": null, "vibrational_entropy_J_per_K_mol_atoms": null, "isochoric_heat_capacity_J_per_K_mol_atoms": null}, "ground_state": {"method": "r²SCAN", "program": "our DFT code", "energy_above_hull_meV_per_atom": 9, "magnetic_order": "antiferromagnetic"}, "notes_on_the_results": {"notes": ["The imaginary modes weren't calculated again with more k-points, although too few can make one where the bands are steep.", "There are imaginary modes at 2 of the 12 wavevectors that were calculated. The lowest calculated mode is 179i cm⁻¹ at q = (1/2, 1/2, 1/2). It has 100% of its kinetic energy on O, and moves the atoms mostly perpendicular to c. O moves furthest. So in r²SCAN the crystal would distort at 0 K, but that functional can invent such a mode in a magnetic metal. In our test it gave a stable ferromagnet (hcp Co) a mode of about 250i cm⁻¹ in two codes, where PBEsol has a real one at 266 cm⁻¹.", "The sums over the modes don't count as values, since they need every mode to be real. With every imaginary mode, which is 0.6% of all, taken as a real one of the same size, the sums over the zone give a mean frequency of 161 cm⁻¹, a zero-point energy of 29.9 meV per atom, and at 298 K an entropy of 35.6 and a heat capacity of 23.5 J/(K·mol of atoms).", "It's calculated as a metal, without LO–TO splitting, so if the real crystal has a gap, the top of each band of modes may be too low.", "The forces are those of its calculated antiferromagnetic order at 0 K.", "The dispersion's lines are in the reciprocal axes of the conventional cell, and run from Γ up to the wave that doubles the primitive cell. The moments make some equivalent directions unlike. Each line is only one of those, and its indices don't say which.", "The remaining notes are on the crystal's structure and ground state.", "In its magnetic order, a distortion shifts atoms by up to 0.01 Å, which is averaged out in the structure that is given.", "The ground state's bands, in r²SCAN, touch or overlap only slightly, and that functional can close a real gap."]}, "run_times": {"this_property": ["Our DFT code, r²SCAN single point, 96 runs (spin-polarised): from 24 s (18 atoms, 256 k-points) to 7.8 min (72 atoms, 64 k-points) on 16 vCPUs, summing to 5.7 h.", "phonopy, phonon spectrum and thermal properties from given force constants (9 atoms): 2 s on 4 vCPUs (AMD EPYC).", "phonopy, phonon density of states from given force constants (9 atoms): 2 s on 4 vCPUs (AMD EPYC).", "phonopy, phonon dispersion from given force constants (9 atoms): 2 s on 4 vCPUs (AMD EPYC).", "Together these used 91 vCPU-hours."]}}